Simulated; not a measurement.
{"formula": "MgPd2Sb2", "space_group": "Pmmn", "property": "electric field gradients and quadrupole couplings", "method": {"name": "r²SCAN", "program": "our DFT code", "known_error": "In our tests on 74 crystals, 83 quadrupole couplings of various elements lay typically 10% from the measured ones, and within 25% four times in five, though small ones can be far off."}, "notes": ["The gradients are for atoms at rest. Vzz is the tensor's principal value of largest size. A coupling is the size of eQVzz/h, for the isotope's tabulated quadrupole moment Q (Stone, IAEA, INDC(NDS)-0833, 2021). A site's number counts its element's sites in the structure's order.", "Spin–orbit coupling is left out, which can move the gradients at and beside Sb. In our tests it moved some heavy elements' by next to nothing, and Bi's in Bi₂Se₃ by over half."], "caution": "Some of these results are doubtful; see the notes after them.", "values": {"sites": {"Mg": {"Vzz_1e21_V_per_m2": 0.58, "asymmetry": 0.16, "isotope": "25Mg", "quadrupole_coupling_size_MHz": 2.79, "highest_NQR_line_MHz": 0.834}, "Pd1": {"Vzz_1e21_V_per_m2": -1.5, "asymmetry": 0.81, "isotope": "105Pd", "quadrupole_coupling_size_MHz": 23.9, "highest_NQR_line_MHz": 6.52}, "Pd2": {"Vzz_1e21_V_per_m2": 2.35, "asymmetry": 0.56, "isotope": "105Pd", "quadrupole_coupling_size_MHz": 37.6, "highest_NQR_line_MHz": 10.7}, "Sb1": {"Vzz_1e21_V_per_m2": -8.6, "asymmetry": 0.76, "Vzz_axis": "along c (towards a neighbouring Mg)", "isotope": "121Sb", "quadrupole_coupling_size_MHz": 113, "highest_NQR_line_MHz": 31.1}, "Sb2": {"Vzz_1e21_V_per_m2": 6.35, "asymmetry": 0.32, "Vzz_axis": "along c", "isotope": "121Sb", "quadrupole_coupling_size_MHz": 83.4, "highest_NQR_line_MHz": 24.6}}}, "structure": {"origin_choice": 2, "cell": {"a": 4.516, "b": 4.649, "c": 9.734}, "sites": [["Mg", "2a", 0.25, 0.25, 0.1718], ["Pd", "2b", 0.25, 0.75, 0.3337], ["Pd", "2b", 0.25, 0.75, 0.9915], ["Sb", "2a", 0.25, 0.25, 0.4882], ["Sb", "2a", 0.25, 0.25, 0.8378]], "relaxed_in": "r²SCAN", "starting_structure": "a calculated one from the Alexandria database"}, "ground_state": {"method": "r²SCAN", "program": "our DFT code", "energy_above_hull_meV_per_atom": 119, "magnetic_order": "none"}, "notes_on_the_results": {"notes": ["By Löwdin's projections, Sb1's p orbital along the axis of Vzz holds 1.23 electrons, and the two across it 1.06 each on average; Sb2's p orbital along the axis of Vzz holds 1.17 electrons, and the two across it 1.30 each on average. These counts move charge from anions to cations, so they compare only between sites with like neighbours, and to about 0.03 electron. In our tests an imbalance of under 0.2 electron followed the gradient poorly.", "The gradient at Pd1 and Pd2 is what is left of large parts that cancel. In our repeats of gradients over 0.3 × 10²¹ V/m² that passed our other checks, our DFT code's and VASP's sizes differed by over a quarter at 3 of 36 sites of Pd and 12 of 55 of Pt.", "At Mg, Pd1 and Pd2, a coarser mesh of k-points may change the gradient by up to a quarter, or by 0.04 × 10²¹ V/m² where it is small.", "Where the asymmetry is near 1, Vzz's sign and axis say little."]}, "run_times": {"this_property": ["Our DFT code, r²SCAN single point with electric field gradients, 2 runs (10 atoms): 14 s (896 k-points) and 28 s (1,872 k-points) on 16 vCPUs (AMD EPYC).", "Our DFT code, r²SCAN single point (10 atoms, 448 k-points): 33 s on 4 vCPUs (AMD EPYC).", "Together these used 13 vCPU-minutes."]}}